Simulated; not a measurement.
{"formula": "PdTiTeO6", "space_group": "P-31c", "property": "Bader charges", "method": {"name": "r²SCAN, with Bader's analysis of the density", "program": "our DFT code", "known_error": "In our tests on over 100 crystals, our DFT code's and VASP's mean charges of an element differed by 0.01 e in the median, and by about 0.3 e at most, in perchlorates, where our DFT code's match a calculation with all the electrons."}, "notes": ["A Bader charge is not an oxidation state: in a salt it's usually smaller, and in an alloy it also counts how the atoms share the space.", "Our own script averages the atoms' charges, and gives any maximum of the density on a bond between two like atoms of a non-metal or metalloid to those atoms.", "The values leave out spin–orbit coupling.", "The remaining notes are on the crystal's structure and ground state.", "A non-collinear magnetic order, of which none was calculated, may be lower.", "r²SCAN can choose the wrong magnetic order, or give one to a crystal that really has none."], "caution": "The crystal's structure or ground state is in some doubt; see the notes after the results.", "structure": {"cell": {"a": 5.151, "c": 9.204}, "sites": [["Pd", "2b", 0, 0, 0], ["Ti", "2c", "1/3", "2/3", 0.25], ["Te", "2d", "2/3", "1/3", 0.25], ["O", "12i", 0.0053, 0.3672, 0.6363]], "relaxed_in": "r²SCAN", "starting_structure": "a calculated one from the Alexandria database"}, "values": {"mean_charges_e": {"Pd": 1.24, "Ti": 2.35, "Te": 3.42, "O": -1.17}, "mean_basin_volumes_Å3": {"Pd": 14.8, "Ti": 6.9, "Te": 8.5, "O": 12.6}}, "ground_state": {"method": "r²SCAN", "program": "our DFT code", "energy_above_hull_meV_per_atom": 58, "magnetic_order": "antiferromagnetic"}, "notes_on_the_results": {"notes": ["The remaining notes are on the crystal's structure and ground state.", "Without a U, the gap in r²SCAN of a compound with moments on an open d shell can be several times too narrow."]}, "run_times": {"this_property": ["Our DFT code, r²SCAN single point with Bader charges (18 atoms, 196 k-points, spin-polarised): 20 s on 16 vCPUs (AMD EPYC)."]}}